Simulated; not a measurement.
{"material": "amorphous SiO₂/largely crystalline HfO₂ with an oxide layer of 50% Dy and 50% Ra", "family": "dipole layers between amorphous silica and largely crystalline hafnia", "design": {"dopant": "Dy", "codopant": "Ra", "share": 50}, "added_cations_1e14_per_cm2": {"Dy": 3.63, "Ra": 3.63}, "method": "Learned potentials made this structure. NEP89 quenched the two films, and PET-MAD relaxed them, and then, with every mass set to 25 u, melted the middle of the stack at 5000 K, held it at 3200 K for 4.5 ps, cooled it to 1400 K in 9 ps and then to 100 K, and relaxed it. r²SCAN in our DFT code at 500 eV (PAW, Γ point, dipole correction) then relaxed it for up to 12 steps, towards 0.12 eV/Å. Atoms tagged 0 stayed where the potentials put them, and those tagged 2 moved as one body. The undoped stacks' and crystalline oxides' values were calculated beforehand in our DFT code, with the same PAW files. A threshold shift is the vacuum step of a blank, which is the same stack with a layer of HfO₂, less this stack's. The learned potential is poor for open 4f shells, so it melted Y in place of Dy, and only the DFT relaxation tells the two apart. There Dy is trivalent, with its 4f electrons held in the core, so their levels are left out of the gap.", "check_against_measurements": "This method missed its check: for six elements, differences between mean shifts were 0.32 V off, where 0.25 was allowed and predicting no change gives 0.44. That supports a large change's direction, and not its size. The other quantities are unchecked. Measured with Dy alone, in other stacks: about −0.25 V from a 1 nm cap, of which an unknown share reached the interface (Van Elshocht et al., Journal of Vacuum Science and Technology B 27, 209, 2009). No measured shift was compared for Ra.", "limits": "There is no silicon channel, gate metal or fixed charge, and the layer was put at the interface by hand. The potentials have no explicit long-range electrostatics. PET-MAD's energies favour large dipoles more than r²SCAN's do, so it probably exaggerates differences between layers. The slab's free faces can set its gap. The melt's height is fixed by an assumed volume for each oxide, which the added thickness mostly repeats.", "note": "This is one small glass. Its step scatters from glass to glass by 0.6 to 1.2 V, depending on the layer, so only the mean of many is a prediction. A state's shares are as our DFT code divides it among the atoms, and another division would give other shares.", "caution": "Some of these results are doubtful; see the notes after them.", "zero_of_the_shifts": "The blank only adds HfO₂ to HfO₂, which should shift nothing, yet its vacuum step lies 0.26 ± 0.05 V from that of the stack with no layer, for an unknown cause. So the zero of these shifts is unsure by about that much, and those from the blank were mostly more negative than the measured ones.", "threshold_shift_of_all_cells_V": {"mean": -0.805, "standard_error": 0.084, "cells": 126, "mean_from_the_stack_with_no_layer": -0.534}, "r2SCAN": {"vacuum_step_hafnia_less_silica_eV": -0.132, "slab_gap_eV": 3.843, "highest_filled_state_shares": {"O": 0.95, "Si": 0.0, "Hf": 0.04, "Dy": 0.01, "Ra": 0.01}, "lowest_empty_state_shares": {"O": 0.64, "Si": 0.15, "Hf": 0.08, "Dy": 0.08, "Ra": 0.05}, "threshold_shift_V": -1.508, "largest_force_left_eV_per_angstrom": 0.588, "dopants": {"Dy": {"effective_coordination_number": 4.65, "oxygen_bond_angstrom": 2.209, "share_of_its_oxygens_on_Si": 0.53, "share_of_its_oxygens_on_Hf": 0.53}, "Ra": {"effective_coordination_number": 6.33, "oxygen_bond_angstrom": 2.796, "share_of_its_oxygens_on_Si": 0.14, "share_of_its_oxygens_on_Hf": 0.89}}, "Si_O_Si_bridges": 44, "oxygens_on_one_Si": 8, "O_O_bonds": 0}, "HSE06_on_that_structure": {"vacuum_step_hafnia_less_silica_eV": -0.219, "slab_gap_eV": 4.856}, "structure_from_the_learned_potentials": {"cell_angstrom": [10.5, 10.5, 30.0], "elements": "O O Si O Si O Si O O O O Si O Si O O Si O O O O O O Si O O O O Si O O O Si Si Si O O Si O O Si O Si O O Si Si O O Si O Si Si O Si Si O O O O O O O O O O O Si O O Si Si O O Hf Hf O O O Hf Hf O O O O Hf Hf O Hf O Hf Hf O O O O O O O Hf Hf O O O O O O O O O Hf Hf O O O Hf Hf O O Hf O Hf O O O O Hf O Hf Hf O Hf Hf O O O O O Hf O Hf O O O Dy O O Ra O O Dy Dy O Ra O O Ra O O Dy O Ra", "tags": "000011001110110101010000001100001000010110110011101011110100011001001010111221221112122122212111212211112111122112121222212221112221122212121221111111111111111111", "positions_angstrom": [[2.664, 7.051, 7.667], [5.564, 3.476, 8.138], [6.219, 0.589, 7.168], [2.446, 10.055, 9.078], [4.433, 4.999, 13.26], [6.933, 10.383, 10.564], [6.163, 3.412, 6.638], [1.375, 8.033, 5.634], [8.211, 5.372, 12.537], [6.541, 6.815, 10.229], [8.791, 3.113, 14.371], [8.824, 4.387, 7.456], [2.844, 4.926, 12.9], [5.437, 2.606, 11.521], [7.292, 1.156, 8.28], [0.361, 5.941, 11.999], [5.41, 6.345, 6.144], [3.967, 7.029, 10.066], [6.736, 7.254, 5.835], [0.499, 10.382, 10.666], [0.376, 8.959, 7.886], [8.032, 5.595, 8.136], [9.531, 3.603, 8.696], [0.558, 3.048, 8.718], [3.46, 4.846, 8.717], [6.916, 9.828, 6.434], [5.033, 1.048, 11.946], [6.794, 2.489, 10.671], [0.179, 8.973, 6.287], [4.008, 6.889, 5.45], [3.392, 2.081, 8.738], [5.607, 4.732, 5.82], [1.321, 5.477, 13.258], [7.649, 8.38, 6.626], [3.836, 6.4, 8.594], [9.908, 4.815, 6.315], [5.872, 1.86, 6.171], [10.287, 2.754, 14.017], [5.21, 6.528, 7.743], [1.216, 8.01, 10.2], [0.01, 1.448, 11.001], [7.77, 8.082, 8.236], [5.221, 7.214, 11.073], [9.062, 6.642, 10.253], [9.162, 8.438, 5.988], [3.307, 0.58, 8.116], [7.828, 6.788, 9.218], [0.557, 1.957, 15.207], [0.057, 1.847, 12.597], [0.934, 4.253, 6.21], [1.417, 6.872, 14.102], [4.21, 3.451, 9.002], [7.529, 1.237, 9.896], [6.724, 9.969, 13.268], [1.056, 9.316, 9.338], [6.01, 10.121, 11.879], [0.987, 2.714, 5.588], [4.382, 3.389, 10.606], [1.383, 4.032, 7.739], [1.86, 5.415, 5.576], [4.829, 0.07, 7.864], [0.894, 2.632, 10.259], [9.052, 1.436, 10.336], [2.594, 0.757, 6.661], [7.766, 3.491, 6.656], [0.65, 4.183, 13.953], [0.278, 0.039, 5.781], [2.464, 6.873, 6.047], [5.149, 8.766, 11.554], [0.528, 1.597, 7.97], [9.214, 6.379, 11.859], [1.073, 1.298, 6.44], [2.475, 1.401, 18.893], [10.211, 3.349, 20.947], [6.108, 5.119, 20.026], [2.489, 8.69, 24.129], [1.018, 8.693, 22.736], [9.915, 8.61, 15.423], [8.989, 8.701, 22.528], [2.491, 1.688, 24.128], [4.14, 8.55, 20.378], [6.554, 2.934, 16.183], [5.124, 6.821, 20.866], [1.343, 10.441, 24.55], [2.633, 3.246, 16.626], [2.49, 5.186, 24.126], [10.406, 3.439, 23.013], [5.184, 2.053, 18.442], [7.743, 5.191, 24.113], [3.788, 6.939, 24.499], [5.153, 6.94, 23.023], [0.896, 1.904, 20.214], [3.787, 10.439, 24.504], [4.035, 4.993, 19.035], [4.466, 0.346, 16.326], [2.758, 7.933, 16.54], [8.99, 1.69, 22.531], [2.488, 3.108, 20.731], [1.022, 5.189, 22.73], [5.151, 10.44, 23.026], [2.731, 5.19, 20.515], [7.722, 3.636, 19.894], [4.864, 0.043, 20.829], [1.032, 5.143, 19.551], [3.735, 8.694, 22.543], [0.074, 8.003, 18.392], [7.623, 6.584, 15.309], [5.21, 3.428, 20.922], [1.828, 9.647, 13.672], [6.265, 8.691, 22.73], [5.154, 3.439, 23.023], [9.487, 5.175, 20.227], [7.742, 6.238, 20.07], [6.267, 1.688, 22.736], [5.06, 8.784, 18.586], [10.408, 6.94, 23.012], [3.509, 9.482, 17.486], [9.04, 6.943, 24.481], [6.597, 10.438, 24.548], [7.742, 8.692, 24.115], [8.993, 5.192, 22.528], [1.307, 8.753, 15.347], [1.343, 3.44, 24.55], [9.038, 10.443, 24.491], [3.739, 1.687, 22.542], [0.212, 10.492, 20.732], [7.916, 3.495, 17.93], [10.267, 6.96, 20.95], [7.745, 1.689, 24.119], [10.405, 10.443, 23.016], [3.787, 3.436, 24.499], [6.361, 0.961, 16.781], [4.1, 1.894, 20.135], [6.267, 5.191, 22.729], [6.598, 3.444, 24.544], [1.345, 6.938, 24.544], [2.482, 7.248, 20.548], [9.038, 3.442, 24.484], [0.817, 8.469, 20.066], [3.739, 5.186, 22.543], [1.394, 1.795, 17.09], [1.021, 1.691, 22.734], [6.599, 6.942, 24.543], [0.015, 2.224, 18.432], [0.811, 8.394, 12.195], [9.291, 4.917, 18.1], [7.865, 1.461, 18.017], [3.178, 1.296, 14.104], [5.077, 6.226, 12.383], [6.438, 4.924, 18.007], [7.292, 4.688, 14.365], [7.978, 8.555, 14.442], [9.22, 7.869, 12.566], [1.063, 5.678, 17.051], [4.813, 4.99, 14.821], [1.785, 10.383, 16.532], [7.702, 0.796, 20.431], [2.588, 9.358, 19.298], [7.216, 9.827, 16.167], [4.673, 3.958, 17.055], [5.352, 3.586, 12.852], [7.872, 7.653, 17.77]]}, "structure_after_r2SCAN": {"cell_angstrom": [10.5, 10.5, 30.0], "elements": "O O Si O Si O Si O O O O Si O Si O O Si O O O O O O Si O O O O Si O O O Si Si Si O O Si O O Si O Si O O Si Si O O Si O Si Si O Si Si O O O O O O O O O O O Si O O Si Si O O Hf Hf O O O Hf Hf O O O O Hf Hf O Hf O Hf Hf O O O O O O O Hf Hf O O O O O O O O O Hf Hf O O O Hf Hf O O Hf O Hf O O O O Hf O Hf Hf O Hf Hf O O O O O Hf O Hf O O O Dy O O Ra O O Dy Dy O Ra O O Ra O O Dy O Ra", "tags": "000011001110110101010000001100001000010110110011101011110100011001001010111221221112122122212111212211112111122112121222212221112221122212121221111111111111111111", "positions_angstrom": [[2.664, 7.051, 7.667], [5.564, 3.476, 8.138], [6.219, 0.589, 7.168], [2.446, 10.055, 9.078], [4.617, 4.973, 13.134], [7.12, 10.34, 10.511], [6.163, 3.412, 6.638], [1.375, 8.033, 5.634], [8.537, 4.778, 12.108], [6.686, 6.838, 10.254], [9.31, 3.197, 14.772], [8.824, 4.387, 7.456], [3.094, 4.861, 12.588], [5.586, 2.591, 11.435], [7.292, 1.156, 8.28], [0.566, 5.645, 11.732], [5.41, 6.345, 6.144], [4.077, 7.033, 10.057], [6.736, 7.254, 5.835], [0.512, 10.338, 10.644], [0.376, 8.959, 7.886], [8.032, 5.595, 8.136], [9.531, 3.603, 8.696], [0.558, 3.048, 8.718], [3.46, 4.846, 8.717], [6.916, 9.828, 6.434], [5.255, 1.03, 11.863], [6.928, 2.499, 10.58], [0.179, 8.973, 6.287], [4.008, 6.889, 5.45], [3.392, 2.081, 8.738], [5.607, 4.732, 5.82], [1.536, 5.212, 12.979], [7.649, 8.38, 6.626], [3.836, 6.4, 8.594], [9.908, 4.815, 6.315], [5.872, 1.86, 6.171], [10.608, 2.545, 14.023], [5.21, 6.528, 7.743], [1.283, 7.977, 10.22], [0.051, 1.399, 10.961], [7.77, 8.082, 8.236], [5.344, 7.243, 11.052], [9.246, 6.524, 10.06], [9.162, 8.438, 5.988], [3.307, 0.58, 8.116], [7.917, 6.787, 9.199], [0.907, 1.592, 15.029], [-0.043, 1.716, 12.562], [0.934, 4.253, 6.21], [1.488, 6.516, 13.927], [4.21, 3.451, 9.002], [7.631, 1.223, 9.849], [7.009, 9.989, 13.202], [1.074, 9.277, 9.366], [6.228, 10.121, 11.844], [0.987, 2.714, 5.588], [4.455, 3.328, 10.581], [1.383, 4.032, 7.739], [1.86, 5.415, 5.576], [4.829, 0.07, 7.864], [0.936, 2.614, 10.253], [9.157, 1.431, 10.192], [2.594, 0.757, 6.661], [7.766, 3.491, 6.656], [1.076, 3.837, 13.694], [0.278, 0.039, 5.781], [2.464, 6.873, 6.047], [5.311, 8.792, 11.551], [0.528, 1.597, 7.97], [9.411, 6.003, 11.604], [1.073, 1.298, 6.44], [3.214, 0.858, 18.435], [11.013, 2.698, 20.362], [6.927, 4.45, 19.392], [3.322, 7.985, 23.498], [1.851, 7.988, 22.104], [10.077, 8.365, 14.946], [9.822, 7.996, 21.897], [3.324, 0.983, 23.497], [4.924, 7.855, 19.743], [6.775, 2.517, 15.361], [5.93, 6.137, 20.252], [2.176, 9.737, 23.918], [3.255, 2.627, 16.13], [3.323, 4.481, 23.495], [11.239, 2.735, 22.382], [5.908, 1.291, 17.858], [8.576, 4.487, 23.482], [4.621, 6.234, 23.868], [5.986, 6.236, 22.392], [1.717, 1.196, 19.81], [4.62, 9.734, 23.873], [4.783, 4.308, 18.538], [4.941, -0.192, 15.694], [3.339, 7.44, 15.928], [9.822, 0.986, 21.9], [3.312, 2.465, 20.287], [1.854, 4.484, 22.099], [5.984, 9.736, 22.395], [3.449, 4.512, 19.972], [8.585, 3.084, 19.033], [5.683, -0.659, 20.194], [1.826, 4.4, 18.914], [4.568, 7.99, 21.912], [1.007, 7.615, 17.53], [7.773, 6.207, 14.866], [6.125, 2.69, 20.282], [1.995, 9.192, 13.662], [7.098, 7.987, 22.099], [5.987, 2.735, 22.392], [10.272, 4.478, 19.516], [8.527, 5.584, 19.527], [7.1, 0.984, 22.105], [5.693, 7.935, 17.908], [11.241, 6.236, 22.381], [4.226, 8.858, 16.883], [9.873, 6.239, 23.85], [7.43, 9.734, 23.917], [8.575, 7.987, 23.484], [9.826, 4.488, 21.897], [1.488, 8.288, 15.387], [2.176, 2.736, 23.919], [9.871, 9.738, 23.86], [4.572, 0.982, 21.911], [1.03, 9.748, 20.166], [8.673, 3.144, 16.958], [11.088, 6.304, 20.231], [8.578, 0.985, 23.488], [11.238, 9.738, 22.385], [4.62, 2.731, 23.868], [6.807, 0.58, 16.143], [4.903, 1.206, 19.619], [7.1, 4.487, 22.098], [7.431, 2.739, 23.913], [2.178, 6.233, 23.913], [3.254, 6.588, 19.874], [9.871, 2.737, 23.853], [1.618, 7.835, 19.382], [4.572, 4.482, 21.912], [1.984, 1.247, 16.779], [1.854, 0.987, 22.103], [7.432, 6.238, 23.912], [0.626, 1.397, 18.144], [0.786, 8.16, 12.277], [10.115, 4.465, 17.406], [8.545, 1.186, 16.996], [3.383, 0.788, 13.822], [5.268, 6.26, 12.357], [7.132, 4.41, 17.333], [7.528, 4.378, 13.98], [8.088, 8.221, 14.19], [9.238, 7.412, 12.409], [2.019, 5.053, 16.447], [4.902, 4.892, 14.697], [2.322, 9.89, 16.271], [8.605, 0.492, 19.552], [3.374, 8.793, 18.759], [7.546, 9.292, 15.99], [5.196, 3.531, 16.507], [5.598, 3.621, 12.702], [8.542, 7.122, 17.339]]}, "notes_on_the_results": {"known_limit": "Where our DFT code holds a lanthanide's 4f shell in the core, it uses pslibrary's PAW files with an added f projector. That projector was set by agreement with VASP, so a repeat in VASP isn't wholly independent. "}, "run_times": ["melt and quench of 2 cells with the learned potential PET-MAD, 64 runs (162 atoms): 3,016 to 5,166 s each on 4 vCPUs (AMD EPYC, Intel Xeon).", "r²SCAN relaxation in our DFT code, 126 runs (162 atoms): 286 to 3,027 s each on 16 vCPUs (AMD EPYC, Intel Xeon).", "HSE06 single point in our DFT code, 4 runs (162 atoms): 567 to 840 s each on 16 vCPUs (AMD EPYC)."]}